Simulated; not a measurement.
{"formula": "Sn6As2Te3Se", "space_group": "C2/m", "property": "Mössbauer parameters", "of": {"nucleus": "119Sn"}, "method": {"name": "r²SCAN+rVV10", "program": "dft", "known_error": "In our tests its isomer shifts missed 27 measured ones by 0.12 mm/s on average, and its splittings were typically a quarter off, and too large for tin(II)."}, "notes": ["The parameters are for atoms at rest. Velocities are for the γ ray of 23.87 keV. The splitting has the sign of eQVzz, for the excited level's tabulated quadrupole moment Q of −132 mb (Stone, IAEA, INDC(NDS)-0833, 2021). A site's number counts its element's sites in the structure's order.", "The isomer shift is against CaSnO₃ or SnO₂, from the density at the nucleus by a straight line that is fitted to the measured shifts of 27 sites. How well it ranks similar crystals hasn't been tested.", "Spin–orbit coupling is left out, which can move the gradients at and beside Sn and Te. In our tests it moved some heavy elements' by next to nothing, and Bi's in Bi₂Se₃ by over half."], "values": {"sites": {"Sn1": {"isomer_shift_mm_per_s": 3.1, "quadrupole_splitting_mm_per_s": -0.45, "Vzz_1e21_V_per_m2": 5.37, "asymmetry": 0.2, "Vzz_axis": "along its bonds to Se and Te"}, "Sn2": {"isomer_shift_mm_per_s": 3.0, "quadrupole_splitting_mm_per_s": -0.16, "Vzz_1e21_V_per_m2": 1.92, "asymmetry": 0.39, "Vzz_axis": "at 74° to its shortest bond (to As)"}, "Sn3": {"isomer_shift_mm_per_s": 3.3, "quadrupole_splitting_mm_per_s": 0.49, "Vzz_1e21_V_per_m2": -5.85, "asymmetry": 0.04, "Vzz_axis": "along its bonds to As and Te"}}, "mean_isomer_shift_mm_per_s": 3.13}, "structure": {"cell": {"a": 18.783, "b": 4.262, "c": 8.569, "beta": 104.05}, "sites": [["Sn", "4i", 0.1662, 0, 0.6018], ["Sn", "4i", 0.1737, 0, 0.0662], ["Sn", "4i", 0.4918, 0, 0.2559], ["As", "4i", 0.3333, 0, 0.1655], ["Te", "2a", 0, 0, 0], ["Te", "4i", 0.3338, 0, 0.6655], ["Se", "2c", 0, 0, 0.5]], "relaxed_in": "r²SCAN+rVV10", "starting_structure": "a calculated one from the Alexandria database"}, "ground_state": {"method": "r²SCAN+rVV10", "program": "dft", "energy_above_hull_meV_per_atom": 41, "magnetic_order": "none"}, "notes_on_the_results": {"notes": ["At Sn2, a coarser mesh of k-points changes the quadrupole splitting by 0.01 mm/s.", "By Löwdin's projections, Sn1's valence shell holds 1.76 s and 2.01 p electrons, of which the p orbital along the axis of Vzz holds 0.64 electrons, and the two across it 0.69 each on average; Sn2's valence shell holds 1.73 s and 2.05 p electrons, of which the p orbital along the axis of Vzz holds 0.68 electrons, and the two across it 0.69 each on average; Sn3's valence shell holds 1.80 s and 1.96 p electrons, of which the p orbital along the axis of Vzz holds 0.69 electrons, and the two across it 0.63 each on average. These counts move charge from anions to cations, so they compare only between sites with like neighbours, and to about 0.03 electron. In our tests an imbalance of under 0.2 electron followed the gradient poorly. In a few test crystals an s electron was worth about +3.6 mm/s of shift, and a p electron −0.4."]}, "run_times": {"this_property": ["r²SCAN+rVV10 single point with electric field gradients, 2 runs (12 atoms): 35 s (288 k-points) and 49 s (600 k-points) on 16 vCPUs (Intel Xeon).", "r²SCAN+rVV10 single point (12 atoms, 288 k-points): 38 s on 16 vCPUs (Intel Xeon).", "Together these used 33 vCPU-minutes."]}}